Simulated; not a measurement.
{"formula": "Fr3CoCl5", "space_group": "I4/mcm", "property": "magnetic ground state among collinear orders", "method": {"name": "r²SCAN+U+rVV10 (U = 2.3 eV on Co)", "program": "dft", "known_error": "On oxides and halides with a U in our tests, it told rightly whether a magnet has a net moment or is an antiferromagnet in 158 of 184, missed measured ordered moments by 0.3 μB on average, and gave an order to 10 of 11 that really have none."}, "notes": ["The moments are spins alone, and a site's is that within a sphere whose radius is about 0.4 of its atom's shortest bond.", "A label such as Cl2 counts that element's sites, in the structure's order.", "The values with spin–orbit coupling rest on a further run, with no atom moved and the spins started along c. All the others leave it out.", "Nearly all the compounds of Fr from which the hull is built are copies of like elements' compounds, so a missing competing phase is likelier than usual.", "In our tests on five chlorides and bromides, the gap in r²SCAN with a U was up to 1.5 eV too narrow."], "caution": "Some of these results are doubtful; see the notes after them.", "values": {"magnetic_order": "ferromagnetic", "kind_of_order_is_decided_in_this_method": false, "net_moment_μB_per_formula_unit": 3.0, "magnetisation_T": 0.11, "site_moments_μB": {"Co": 2.57, "Cl2": 0.05}, "with_spin_orbit": {"sizes_of_spin_moments_μB": {"Co": 2.57}, "net_spin_moment_μB_per_formula_unit": 3.0}, "without_it_on_the_same_k_points": {"sizes_of_spin_moments_μB": {"Co": 2.57}, "net_spin_moment_μB_per_formula_unit": 3.0}}, "structure": {"cell": {"a": 9.271, "c": 14.604}, "sites": [["Fr", "4a", 0, 0, 0.25], ["Fr", "8h", 0.162, 0.662, 0], ["Co", "4b", 0, 0.5, 0.25], ["Cl", "4c", 0, 0, 0], ["Cl", "16l", 0.1411, 0.6411, 0.3402]], "relaxed_in": "r²SCAN+U+rVV10 (U = 2.3 eV on Co)", "starting_structure": "a guess, made by putting other elements into another crystal's structure, with its cell estimated from like compounds, by learned potentials and a fit to DFT's volumes"}, "ground_state": {"method": "r²SCAN+U+rVV10", "program": "dft", "energy_above_hull_meV_per_atom": 0}, "notes_on_the_results": {"notes": ["The lowest orders that were compared lie within 1 meV per magnetic atom of each other, so in this method the crystal would order only below about 10 K, if at all, unless other pairs of spins couple more strongly.", "The magnetic order is undecided, since the lowest states are too close to rank with confidence. One of them has opposed spins and no net moment, and the values are for another.", "This is the lowest state found from eight collinear starts. With the full k-points, and relaxed only where that promised a gain, the best other state, in which the share of Co–Co pairs that are opposed is all at 6.56 Å and all at 7.30 Å, lies within 0.1 meV per Co of it. The gap depends on the order: in r²SCAN+U+rVV10 and on the same k-points, another state, with opposed spins and no net moment, has a gap that is 0.09 eV wider.", "The electrons with a U may settle in several states, and this is the lowest that a search found in this cell."]}}